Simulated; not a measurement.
{"formula": "Ti5TaPt2", "space_group": "P-4m2", "property": "magnetic moments under pressure", "method": {"name": "r²SCAN, from cells of slightly less and more volume with the shape and atoms relaxed, at 0 K", "program": "dft", "known_error": "In our tests of r²SCAN on three strongly magnetic metals, the net moment's fall with pressure was within 12% of the measured one in two of them, but three times too small in YFe₂, and in 29 crystals whose d ln m/d ln V was 1 or more, another meta-GGA found no magnetic order in half, and typically differed by a factor of two in the rest."}, "notes": ["The values leave out spin–orbit coupling."], "caution": "Some of these results are doubtful; see the notes after them.", "structure": {"cell": {"a": 5.062, "c": 5.031}, "sites": [["Ti", "1a", 0, 0, 0], ["Ti", "4k", 0.2495, 0.5, 0.2464], ["Ta", "1d", 0, 0, 0.5], ["Pt", "2g", 0, 0.5, 0.7479]], "relaxed_in": "r²SCAN", "starting_structure": "a calculated one from the Open Quantum Materials Database"}, "values": {"log_moment_slope_with_log_volume": 1.9, "hydrostatic_bulk_modulus_GPa": 179}, "ground_state": {"method": "r²SCAN", "program": "dft", "energy_above_hull_meV_per_atom": 0, "magnetic_order": "antiferromagnetic"}, "notes_on_the_results": {"notes": ["With 2% less and more volume (steps of 0.02 in ln V), and the shape and atoms relaxed, in the same magnetic order, the pressure changes by +3.73 and −3.43 GPa, which is a bulk modulus of 179 GPa. Each 1% of volume changes a by 0.35% and c by 0.30%.", "The integral of the spin density's size, which is 0.27 μB per atom, changes by −3.96% when squeezed and by +3.65% when stretched, so d ln m/d ln V is 1.90.", "Its elastic constants give a hydrostatic bulk modulus of 169 GPa instead, so the modulus and any slopes are rough.", "The remaining notes are on the crystal's structure and ground state.", "DFT often gives a metal weak moments that the real one lacks, so this one's may not be real."]}, "run_times": {"this_property": ["r²SCAN relaxation in a fixed cell, 5 runs (8 atoms, 686 k-points, spin-polarised): from 25 s (1 step) to 54 s (4 steps) on 16 vCPUs (AMD EPYC), summing to 3.4 min."]}}